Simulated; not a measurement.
{"formula": "Sc4SnSbN", "space_group": "Cmcm", "property": "plasma frequency and Fermi velocity", "method": {"name": "r²SCAN", "program": "The DFT code and BoltzTraP2 26.3.1", "known_error": "In our tests on 28 metals, its plasma frequencies missed the measured ones by 13% in the median and were mostly too high, most of all in the magnets Fe and FeSn, at 1.7 and 2.6 times the measured."}, "notes": ["BoltzTraP2 interpolated the bands from 342 irreducible k-points. The sums over the Fermi surface are at 300 K, without spin–orbit coupling. The plasma frequency is Drude's, unscreened. All electrons are taken to have one mean free path λ, which isn't calculated. Correlations that make electrons heavier are left out.", "These are the figures of the magnetic order that is given, and can change much with that order."], "caution": "The crystal's structure or ground state is in some doubt; see the notes after the results.", "structure": {"cell": {"a": 6.152, "b": 15, "c": 6.153}, "sites": [["Sc", "4c", 0, 0.0939, 0.25], ["Sc", "4c", 0, 0.4065, 0.25], ["Sc", "8d", 0.25, 0.25, 0], ["Sn", "4c", 0, 0.6048, 0.25], ["Sb", "4c", 0, 0.8946, 0.25], ["N", "4c", 0, 0.2498, 0.25]], "relaxed_in": "r²SCAN", "starting_structure": "a calculated one from the Alexandria database"}, "values": {"plasma_frequency_eV": 2.25, "rms_fermi_velocity_1e5_m_per_s": 2.95, "resistivity_times_mean_free_path_1e-16_ohm_m2": 30.4, "lowest_plasma_frequency_eV": 1.9, "highest_plasma_frequency_eV": 2.41, "resistivity_times_mean_free_path_along_best_axis_1e-16_ohm_m2": 27.4, "resistivity_times_mean_free_path_along_worst_axis_1e-16_ohm_m2": 39.1, "spin_polarisation_of_current_percent": 31}, "ground_state": {"method": "r²SCAN", "program": "dft", "energy_above_hull_meV_per_atom": 33, "magnetic_order": "ferromagnetic"}, "notes_on_the_results": {"notes": ["The plasma frequency is 2.41 eV along a, 2.41 along c and 1.90 along b, with a root mean square of 2.25.", "The resistivity times λ is 27.4 × 10⁻¹⁶ Ω m² along a, 27.4 along c and 39.1 along b, with a harmonic mean of 30.4.", "The mean plasma frequency is 1.82 eV for the majority spin and 1.32 eV for the minority spin, which add in squares. In these sums the two spins have 0.29 and 0.16 states per eV and atom, with root-mean-square velocities of 2.98 and 2.89 × 10⁵ m/s. With one relaxation time, the current's spin polarisation is 31%, in favour of the majority spin.", "The remaining notes are on the crystal's structure and ground state.", "DFT often gives a metal weak moments that the real one lacks, so this one's may not be real."]}, "run_times": {"this_property": ["r²SCAN single point with band energies, 5 runs (14 atoms, 320 k-points, spin-polarised): from 28 s (bands at 62 k-points) to 60 s (bands at 320 k-points) on 16 vCPUs (AMD EPYC), summing to 4.1 min.", "BoltzTraP2, band interpolation and Boltzmann transport, 3 runs (14 atoms, 19 bands): from 3 s (62 irreducible k-points) to 5 s (342 irreducible k-points) on 4 vCPUs (AMD EPYC), summing to 12 s.", "Together these used 66 vCPU-minutes."]}}